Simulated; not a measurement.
{"formula": "Na2PtH4", "space_group": "I4/mmm", "property": "electric field gradients and quadrupole couplings", "method": {"name": "r²SCAN", "program": "dft", "known_error": "In our tests on 74 crystals, 83 quadrupole couplings of various elements lay typically 10% from the measured ones, and within 25% four times in five, though small ones can be far off."}, "notes": ["The gradients are for atoms at rest. Vzz is the tensor's principal value of largest size. A coupling is the size of eQVzz/h, for the isotope's tabulated quadrupole moment Q (Stone, IAEA, INDC(NDS)-0833, 2021).", "Spin–orbit coupling is left out, which can move the gradients at and beside Pt. In our tests it moved some heavy elements' by next to nothing, and Bi's in Bi₂Se₃ by over half.", "Our tests had no ²H.", "The remaining notes are on the crystal's structure and ground state.", "The gap in r²SCAN is typically 20 to 30% too narrow, by our tests.", "With spin–orbit coupling a gap in r²SCAN is usually too narrow, so it needn't be nearer the real one than the gap without."], "values": {"sites": {"Na": {"Vzz_1e21_V_per_m2": -0.27, "asymmetry": 0.0, "Vzz_axis": "along c", "isotope": "23Na", "quadrupole_coupling_size_MHz": 0.675, "highest_NQR_line_MHz": 0.338}, "Pt": {"Vzz_1e21_V_per_m2": null}, "H": {"Vzz_1e21_V_per_m2": 1.18, "asymmetry": 0.01, "isotope": "2H", "quadrupole_coupling_size_MHz": 0.082, "highest_NQR_line_MHz": 0.061}}}, "structure": {"cell": {"a": 5.209, "c": 6.627}, "sites": [["Na", "4d", 0, 0.5, 0.25], ["Pt", "2a", 0, 0, 0], ["H", "8h", 0.2231, 0.2231, 0]], "relaxed_in": "r²SCAN", "starting_structure": "a measured one, of the deuterated compound, from the Crystallography Open Database"}, "ground_state": {"method": "r²SCAN", "program": "dft", "energy_above_hull_meV_per_atom": 0, "magnetic_order": "none"}, "notes_on_the_results": {"notes": ["In 10²¹ V/m², Vzz comes out as +78.7 (asymmetry 0.00) at Pt. That isn't given as a value, since it's what is left of large parts that cancel, on which our codes have disagreed."]}, "run_times": {"this_property": ["r²SCAN single point with electric field gradients (7 atoms, 432 k-points): 4 s on 4 vCPUs (AMD EPYC)."]}}